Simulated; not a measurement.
{"formula": "C12H11NO3S2", "space_group": "P-1", "property": "spin–orbit splittings at the band edges", "method": {"name": "r²SCAN with spin–orbit coupling", "program": "dft", "known_error": "In our tests on 11 semiconductors with no atom heavier than tellurium, r²SCAN's split-off energies were typically 5% under the measured ones (in Carrier and Wei, arXiv:cond-mat/0403409), while its gaps are usually too narrow, and its spin splittings have had only one test against measurement (Sakano et al., arXiv:1205.3005)."}, "notes": ["The bands, and so the gap, were made self-consistent with spin–orbit coupling, with no atom moved.", "The crystal has an inversion, which with time reversal keeps every level twofold, so no band's spins are split.", "Coordinates of k are in the reciprocal axes of the conventional cell."], "caution": "The crystal's structure or ground state is in some doubt; see the notes after the results.", "values": {"r²SCAN_gap_without_the_coupling_eV": 1.13, "r²SCAN_gap_with_the_coupling_eV": 1.14, "valence_top_at": "near k = (0.06, 0.29, −0.33)", "conduction_bottom_at": "Γ", "valence_spin_splitting_meV": 0, "valence_spin_splitting_coefficient_α_eV_Å": 0, "conduction_spin_splitting_meV": 0, "conduction_spin_splitting_coefficient_α_eV_Å": 0}, "structure": {"cell": {"a": 6.883, "b": 9.501, "c": 9.9, "alpha": 113.36, "beta": 100.55, "gamma": 99.7}, "sites": [["C", "2i", 0.0212, 0.2772, 0.2581], ["C", "2i", 0.2036, 0.9524, 0.3639], ["C", "2i", 0.2055, 0.6759, 0.9291], ["C", "2i", 0.21, 0.245, 0.779], ["C", "2i", 0.2205, 0.1907, 0.901], ["C", "2i", 0.3499, 0.832, 0.8108], ["C", "2i", 0.3841, 0.3317, 0.769], ["C", "2i", 0.396, 0.6959, 0.0184], ["C", "2i", 0.4128, 0.6237, 0.1239], ["C", "2i", 0.4294, 0.2152, -0.0038], ["C", "2i", 0.4541, 0.6593, 0.4657], ["C", "2i", 0.4518, 0.1518, 0.0985], ["H", "2i", 0.0289, 0.3311, 0.3795], ["H", "2i", 0.0477, 0.1601, 0.2272], ["H", "2i", 0.0674, 0.6074, 0.9352], ["H", "2i", 0.1332, 0.3499, 0.2313], ["H", "2i", 0.1328, 0.0489, 0.3738], ["H", "2i", 0.2774, 0.9239, 0.2718], ["H", "2i", 0.2979, 0.5899, 0.4], ["H", "2i", 0.3144, 0.9872, 0.4733], ["H", "2i", 0.3194, 0.0831, 0.1108], ["H", "2i", 0.4951, 0.6475, 0.5716], ["H", "2i", 0.4693, 0.7844, 0.4958], ["O", "2i", 0.0673, 0.1283, 0.9232], ["O", "2i", 0.2649, 0.5301, 0.124], ["O", "2i", 0.3164, 0.8909, 0.7212], ["N", "2i", 0.1828, 0.7415, 0.8318], ["S", "2i", 0.0196, 0.7825, 0.3469], ["S", "2i", 0.3598, 0.4078, 0.6345]], "relaxed_in": "r²SCAN+rVV10", "starting_structure": "a measured one from the Crystallography Open Database"}, "ground_state": {"method": "r²SCAN+rVV10", "program": "dft", "energy_above_hull_meV_per_atom": 232, "magnetic_order": "none"}, "notes_on_the_results": {"notes": ["Without the coupling, neither edge is a threefold level that lies clear of the other bands, so no split-off energy is given.", "The remaining notes are on the crystal's structure and ground state.", "Its volume ends 5% smaller than in the measured structure from which it began. The calculation leaves out thermal and zero-point expansion.", "In our tests on crystals of molecules, so narrow a gap in r²SCAN+rVV10 was typically 25 to 40% narrower than HSE06's, which may itself be too narrow."]}, "run_times": {"this_property": ["r²SCAN single point, 2 runs (58 atoms): 6 s (36 k-points) and 29 s (80 k-points) on 16 vCPUs.", "r²SCAN single point with band energies, 4 runs (58 atoms, 36 k-points): from 8 s (bands at 31 k-points) to 20 s (bands at 15 k-points) on 16 vCPUs, summing to 59 s.", "r²SCAN+SOC single point with band energies (58 atoms, 36 k-points, with a search for the band edges over many further k-points): 18 s on 16 vCPUs (AMD EPYC).", "Together these used 30 vCPU-minutes."]}}